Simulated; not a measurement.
{"formula": "Ga4GeSb2Se", "space_group": "I-42m", "property": "a calculation that gave no result", "of": {"calculation": "the electrons' response", "settings": {"functional": "hse06"}}, "method": {"name": "the electrons' response in HSE06, for the crystal as relaxed in r²SCAN+rVV10", "program": "dft"}, "notes": ["The remaining notes are on the crystal's structure and ground state.", "The ground state's two gaps alone don't show whether spin–orbit coupling has inverted the bands.", "With spin–orbit coupling a gap in r²SCAN+rVV10 is usually too narrow, unless the bands are inverted, so it needn't be nearer the real one than the gap without."], "caution": "The crystal's structure or ground state is in some doubt; see the notes after the results.", "structure": {"cell": {"a": 5.921, "c": 11.854}, "sites": [["Ga", "8i", 0.2395, 0.2395, 0.1182], ["Ge", "2a", 0, 0, 0], ["Sb", "4d", 0, 0.5, 0.25], ["Se", "2b", 0, 0, 0.5]], "relaxed_in": "r²SCAN+rVV10", "starting_structure": "a calculated one from the Alexandria database"}, "ground_state": {"method": "r²SCAN+rVV10", "program": "dft", "energy_above_hull_meV_per_atom": 27, "magnetic_order": "none"}, "notes_on_the_results": {"notes": ["The hybrid's run starts from a semilocal one with whole bands filled, and that did not reach self-consistency, as can happen where it has no gap.", "The remaining notes are on the crystal's structure and ground state.", "In r²SCAN+rVV10, a gap as narrow as this crystal's is often half the real one, or less."]}, "run_times": {"this_calculation": ["HSE06 single point (8 atoms, 36 k-points): 22 s on 16 vCPUs (AMD EPYC).", "HSE06 DFPT permittivity and Born charges with their ground state, with its SCF unconverged, 2 runs (8 atoms, 36 k-points): 22 to 43 s each on 16 vCPUs (AMD EPYC).", "Together these used 23 vCPU-minutes."]}}